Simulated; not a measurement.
{"formula": "Sc5CoIr4", "space_group": "P4/mmm", "property": "optical response and colour of a metal", "method": {"name": "r²SCAN", "program": "dft", "known_error": "In our tests on 21 metals, its reflectance near 633 nm missed the measured one by 4 percentage points in the median, but by 19 to 28 in copper, TiN and AuAl₂, and in an earlier test by 38 in VN."}, "notes": ["The spectrum is that of independent particles, without local fields or spin–orbit coupling. The free electrons' damping isn't calculated, but taken as 0.1 eV. The transitions between bands are smeared by 0.1 eV, and their lifetimes, which would smooth peaks and dips, are left out.", "A reflectance is a flat surface's at normal incidence, and the colour is that of its mirror reflection in daylight. They and ε are means over polarisations. The film is free-standing and has that mean ε, and the sunlight is AM1.5G. The sphere is far smaller than the wavelength, and a value for a range is a mean over photon energy. The dip is the lowest clear local minimum from 390 to 750 nm, and its place is only rough.", "These are the figures of the magnetic order that is given, and can change much with that order. The plasma energy and colour can be far off if the moments are false.", "The lowest plasmon is taken as the first energy at which ε₁ rises through zero with an ε₂ under 2, or under 5 if that zero is sharp. The strongest peak of energy loss can lie far higher. Over 8 eV ε₁ often grazes zero, so the plasmon can be many eV wide, and another zero could have counted. Its energy hasn't been tested against measurement.", "The remaining notes are on the crystal's structure and ground state.", "r²SCAN puts the magnetic metals Cr, Fe and Co too low in energy beside many of their compounds, so one that has been made can seem unstable, most of all where that element is among its competing phases.", "r²SCAN can give a metal moments that are too large, or that the real one lacks, and can choose the wrong order."], "structure": {"cell": {"a": 3.183, "c": 16.175}, "sites": [["Sc", "1a", 0, 0, 0], ["Sc", "2g", 0, 0, 0.2019], ["Sc", "2g", 0, 0, 0.4034], ["Co", "1d", 0.5, 0.5, 0.5], ["Ir", "2h", 0.5, 0.5, 0.1008], ["Ir", "2h", 0.5, 0.5, 0.3027]], "relaxed_in": "r²SCAN", "starting_structure": "a calculated one from the Alexandria database"}, "values": {"unscreened_plasma_energy_of_free_electrons_eV": 4.01, "least_unscreened_plasma_energy_over_polarisations_eV": 3.59, "polarisation_of_plasmon_and_onset": "along c", "lowest_plasmon_eV": 12.89, "interband_onset_eV": null, "reflectance_percent": {"450 nm": 37, "550 nm": 49, "633 nm": 61, "650 nm": 63}, "permittivity_at_633_nm": {"ε1": -7.8, "ε2": 14}, "dip_in_reflectance": {"wavelength_nm": 410, "reflectance_percent": 35}, "interband_ε2": {"0.5 eV": 55, "0.75 eV": 55, "1 eV": 60, "1.25 eV": 39, "1.5 eV": 30, "2 eV": 13, "3 eV": 9.2, "5 eV": 18}, "plasmonic_quality_−ε1/ε2_at_633_nm": 0.57, "colour_CIELAB": {"L*": 76, "a*": 6, "b*": 15, "C*": 16}, "sunlight_absorbed_by_an_opaque_piece_percent": 40, "daylight_through_a_10_nm_film_percent": 38, "width_of_hyperbolic_range_eV": 0.0, "absorption_of_a_small_sphere_in_water_um2_per_um3": {"400 to 700 nm": 20, "700 to 1350 nm": 4.1}, "mean_interband_ε2_from_800_to_2500_nm": 48}, "ground_state": {"method": "r²SCAN", "program": "dft", "energy_above_hull_meV_per_atom": 15, "magnetic_order": "ferromagnetic"}, "notes_on_the_results": {"notes": ["The free electrons' plasma energy is 4.01 eV (3.6 across c and 4.7 along c). The plasmon is given for light polarised along c, where the crystal conducts best. That polarisation's ε₁ first rises through zero at 1.01 eV, but with an ε₂ of 34 that is too damped to count as a plasmon. The lowest zero that is sharp, or has little loss, is the plasmon at 12.89 eV.", "Up to 8 eV, the mean ε₂ of the transitions between bands has a local peak of 18 at 4.9 eV. For light polarised along c, the ε₂ of the transitions between bands is already over 1 at 0.3 eV, the lowest energy that is looked at, so no onset is given. A clear window, in which it stays under 1 just above the plasmon, is looked for only where the plasmon lies under 5 eV.", "At 633 nm, depending on the polarisation, it reflects 58% across c and 68% along c, a contrast of 10 points.", "Between 0.5 and 5 eV, a small sphere of it in water absorbs with its most prominent peak at 2.40 eV, where its cross-section for each volume is 25 μm² per μm³ and ε is −3.1 + 8.6i for the polarisation that absorbs most. The sphere's plasmon needs ε₁ near −3.5 and a small ε₂.", "From 0.43 eV to 0.96 eV, ε₁ is negative for one polarisation and positive for another, and that is the widest of several such stretches. But to count as hyperbolic it has to be larger in size than ε₂ in both, and no such range is 0.05 eV wide. Within that stretch it comes nearest at 0.60 eV, where ε is 17 + 71i across c and −39 + 45i along c."]}, "run_times": {"this_property": ["r²SCAN single point with independent-particle optics (10 atoms, 968 k-points, 484-point k-mesh for the optics, 171 bands, k·p interpolation between the k-points, spin-polarised): 88 s on 16 vCPUs (AMD EPYC)."]}}